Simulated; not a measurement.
{"formula": "Sr3LaAu4", "space_group": "Im-3m", "property": "optical response and colour of a metal", "method": {"name": "r²SCAN", "program": "dft", "known_error": "In our tests on 21 metals, its reflectance near 633 nm missed the measured one by 4 percentage points in the median, but by 19 to 28 in copper, TiN and AuAl₂, and in an earlier test by 38 in VN."}, "notes": ["The spectrum is that of independent particles, without local fields or spin–orbit coupling. The free electrons' damping isn't calculated, but taken as 0.1 eV. The transitions between bands are smeared by 0.1 eV, and their lifetimes, which would smooth peaks and dips, are left out.", "A reflectance is a flat surface's at normal incidence, and the colour is that of its mirror reflection in daylight. They and ε are means over polarisations. The film is free-standing and has that mean ε, and the sunlight is AM1.5G. The sphere is far smaller than the wavelength, and a value for a range is a mean over photon energy. The dip is the lowest clear local minimum from 390 to 750 nm, and its place is only rough.", "r²SCAN puts the filled d bands of Au too high, so any transitions from them begin too low, in a true metal by some tenths of an eV. r²SCAN misplaces the f levels of La, so the transitions from or to them are unreliable.", "The lowest plasmon is taken as the first energy at which ε₁ rises through zero with an ε₂ under 2, or under 5 if that zero is sharp. The strongest peak of energy loss can lie far higher."], "structure": {"cell": {"a": 7.575}, "sites": [["Sr", "6b", 0, 0.5, 0.5], ["La", "2a", 0, 0, 0], ["Au", "8c", 0.25, 0.25, 0.25]], "relaxed_in": "r²SCAN", "starting_structure": "a calculated one from the Alexandria database"}, "values": {"unscreened_plasma_energy_of_free_electrons_eV": 5.47, "lowest_plasmon_eV": 2.58, "interband_onset_eV": null, "width_of_clear_window_above_plasmon_eV": 0.0, "reflectance_percent": {"450 nm": 10, "550 nm": 59, "633 nm": 76, "650 nm": 76}, "permittivity_at_633_nm": {"ε1": -9.1, "ε2": 4.7}, "dip_in_reflectance": {"wavelength_nm": 460, "reflectance_percent": 9}, "interband_ε2": {"0.5 eV": 30, "0.75 eV": 11, "1 eV": 6.9, "1.25 eV": 6.6, "1.5 eV": 9.2, "2 eV": 3.7, "3 eV": 4.7, "5 eV": 5.6}, "plasmonic_quality_−ε1/ε2_at_633_nm": 1.9, "colour_CIELAB": {"L*": 81, "a*": 1, "b*": 59, "C*": 59}, "sunlight_absorbed_by_an_opaque_piece_percent": 36, "daylight_through_a_10_nm_film_percent": 68, "absorption_of_a_small_sphere_in_water_um2_per_um3": {"400 to 700 nm": 35, "700 to 1350 nm": 8.2}, "mean_interband_ε2_from_800_to_2500_nm": 10}, "ground_state": {"method": "r²SCAN", "program": "dft", "energy_above_hull_meV_per_atom": 61, "magnetic_order": "none"}, "notes_on_the_results": {"notes": ["With the transitions between bands, the lowest plasmon lies at 2.58 eV, where the mean ε₁ rises through zero and ε₂, with the free electrons' part, is 2.0.", "Up to 8 eV, the mean ε₂ of the transitions between bands has local peaks of 13 at 1.7 eV, 11 at 3.3 eV and 4.1 at 7.5 eV. It is already over 1 at 0.3 eV, the lowest energy that is looked at, so no onset is given. It is over 1 at the plasmon, so no clear window, in which it would stay under 1, opens there.", "Between 0.5 and 5 eV, a small sphere of it in water absorbs with its most prominent peak at 2.28 eV, where its cross-section for each volume is 85 μm² per μm³ and ε is −3.2 + 2.8i. The sphere's plasmon needs ε₁ near −3.5 and a small ε₂."]}, "run_times": {"this_property": ["r²SCAN single point with independent-particle optics (8 atoms, 7×7×7 k-mesh, 149 bands, k·p interpolation between the k-points): 50 s on 4 vCPUs (AMD EPYC)."]}}